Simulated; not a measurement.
{"formula": "KBa2ReN4", "space_group": "P2_1", "property": "refractive index and optical absorption", "method": {"name": "r²SCAN by independent particles, moved to HSE06's gap, without excitons, local fields, phonons or spin–orbit coupling", "program": "dft", "known_error": "In our tests on 54 crystals with direct gaps over 1.2 eV, it missed the refractive index measured below the gap by 3% on average, while Abbe numbers were about a quarter too high, and absorption near the edge was often only half the measured."}, "notes": ["If p, d or f levels of Re form a band edge, spin–orbit coupling mixes them, which can brighten a weak or forbidden transition, though not one that parity forbids, and can shrink the spread between polarisations.", "The onsets share the error of HSE06's gap. In our tests on 150 semiconductors to which it gave 1 to 4 eV, HSE06 missed the measured gap by 0.3 eV on average, and was up to about 1 eV too narrow in ionic ones.", "The remaining notes are on the crystal's structure and ground state.", "The gap in r²SCAN is typically 20 to 30% too narrow, by our tests."], "structure": {"cell": {"a": 6.365, "b": 6.202, "c": 8.169, "beta": 97.92}, "sites": [["K", "2a", 0.2196, 0, 0.197], ["Ba", "2a", 0.2656, 0.4557, 0.4911], ["Ba", "2a", 0.287, 0.5218, 0.9922], ["Re", "2a", 0.2594, 0.981, 0.7242], ["N", "2a", 0.0441, 0.919, 0.8429], ["N", "2a", 0.1562, 0.0096, 0.5086], ["N", "2a", 0.4039, 0.2294, 0.7885], ["N", "2a", 0.4529, 0.7649, 0.7544]], "relaxed_in": "r²SCAN", "starting_structure": "a guess, made by putting other elements into another crystal's structure, and relaxing or resizing it with learned potentials"}, "values": {"refractive_index_at_long_wavelengths": 2.24, "electronic_permittivity": 5.01, "refractive_index_at_589_nm": 2.34, "refractive_index_at_589_nm_by_polarisation": {"along b": 2.32, "nearly perpendicular to the ab plane": 2.34, "at 3° from a": 2.38}, "birefringence_at_long_wavelengths": 0.045, "birefringence_at_589_nm": 0.057, "abbe_number": 15, "onset_of_direct_absorption_at_1_per_μm_eV": 3.79, "onset_above_band_gap_eV": 0.14, "onset_of_direct_absorption_at_10_per_μm_eV": 3.98, "direct_absorption_at_589_nm_per_μm": 0, "efficiency_of_an_ideal_solar_cell_0.5_μm_thick_by_direct_absorption_percent": 0.4}, "ground_state": {"method": "r²SCAN", "program": "dft", "energy_above_hull_meV_per_atom": 0, "magnetic_order": "none"}, "notes_on_the_results": {"notes": ["Every transition is moved up by 0.66 eV, which makes the least direct gap 3.66 eV, as in HSE06. That is also its band gap, to within 0.02 eV.", "The transition across r²SCAN's least direct gap, at Γ, is weak: its Kane energy 2|p|²/m is 0.22 eV, as a mean over polarisations. The first transition at that point whose mean Kane energy is 1 eV or more lies 0.40 eV higher.", "Some polarisation reaches 1 per μm at 3.69 eV, and at 3.84 eV all of them do, a spread of 0.14 eV. The first polarisation lies at 29° from a and the last at 42° from c, 85° apart.", "Up to 11 eV, the mean ε₂, smoothed by 0.1 eV, has peaks of 6.1 at 4.4 eV, 5.3 at 5.4 eV, 5.2 at 6.6 eV and 6.7 at 7.7 eV."]}, "run_times": {"this_property": ["HSE06 single point with band energies (16 atoms, 36 k-points, bands at 10 k-points): 25 s on 16 vCPUs (AMD EPYC).", "r²SCAN single point with independent-particle optics (16 atoms, 60 k-points, 30-point k-mesh for the optics, 156 bands, k·p interpolation between the k-points): 1.9 min on 4 vCPUs (Intel Xeon).", "r²SCAN single point with independent-particle optics (16 atoms, 60 k-points, 1 k-point for the optics, 60 empty bands): 65 s on 4 vCPUs (Intel Xeon).", "Together these used 19 vCPU-minutes."]}}